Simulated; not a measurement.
{"formula": "Cs3AgMg2Cl8", "space_group": "P-3m1", "property": "refractive index and optical absorption", "method": {"name": "r²SCAN+rVV10 by independent particles, moved to HSE06's gap, without excitons, local fields, phonons or spin–orbit coupling", "program": "dft", "known_error": "In our tests on 54 crystals with direct gaps over 1.2 eV, it missed the refractive index measured below the gap by 3% on average, while Abbe numbers were about a quarter too high, and absorption near the edge was often only half the measured."}, "notes": ["The onsets rest on HSE06's gap, which is too narrow in such halides, and leave out excitons, which lower a real edge and so take back part of that error. In our tests on five, that gap lay from 1.5 eV under the measured edge of absorption to 0.3 above it.", "The remaining notes are on the crystal's structure and ground state.", "r²SCAN+rVV10 puts Cu's and Ag's filled d levels too high, so such a compound's gap is typically 1 to 2 eV too narrow, and can close."], "values": {"refractive_index_at_long_wavelengths": 1.64, "electronic_permittivity": 2.69, "refractive_index_at_589_nm": 1.66, "refractive_index_at_589_nm_by_polarisation": {"across c": 1.65, "along c": 1.68}, "birefringence_at_long_wavelengths": 0.025, "birefringence_at_589_nm": 0.027, "abbe_number": 49, "onset_of_direct_absorption_at_1_per_μm_eV": 6.14, "onset_above_band_gap_eV": 0.92, "onset_of_direct_absorption_at_10_per_μm_eV": 7.05, "direct_absorption_at_589_nm_per_μm": 0, "efficiency_of_an_ideal_solar_cell_0.5_μm_thick_by_direct_absorption_percent": 0.0}, "structure": {"cell": {"a": 7.236, "c": 9.545}, "sites": [["Cs", "1a", 0, 0, 0], ["Cs", "2d", "1/3", "2/3", 0.3767], ["Ag", "1b", 0, 0, 0.5], ["Mg", "2d", "1/3", "2/3", 0.7918], ["Cl", "2d", "1/3", "2/3", 0.0306], ["Cl", "6i", 0.1648, 0.8352, 0.6864]], "relaxed_in": "r²SCAN+rVV10", "starting_structure": "a calculated one from the Alexandria database"}, "ground_state": {"method": "r²SCAN+rVV10", "program": "dft", "energy_above_hull_meV_per_atom": 59, "magnetic_order": "none"}, "notes_on_the_results": {"notes": ["Every transition is moved up by 1.01 eV, which makes the least direct gap 5.23 eV, as in HSE06. That is also its band gap, to within 0.02 eV.", "The transition across r²SCAN+rVV10's least direct gap, at Γ, is forbidden or nearly so: its Kane energy 2|p|²/m is under 0.01 eV. The first transition at that point whose mean Kane energy is 1 eV or more lies 0.91 eV higher.", "Direct absorption that is under 1 per μm, but can still matter in a thick piece, begins at the least direct gap of 5.23 eV.", "Some polarisation reaches 1 per μm at 6.12 eV, and at 6.60 eV all of them do, a spread of 0.48 eV. By axis, it is first reached at 6.12 eV across c and 6.60 eV along c.", "Up to 12 eV, the mean ε₂, smoothed by 0.1 eV, has peaks of 1.9 at 7.5 eV and 3.6 at 9.8 eV."]}, "run_times": {"this_property": ["HSE06 single point with band energies (14 atoms, 18 k-points, bands at 2 k-points): 28 s on 16 vCPUs (Intel Xeon).", "r²SCAN+rVV10 single point with independent-particle optics (14 atoms, 48 k-points, 137 bands, k·p interpolation between the k-points): 36 s on 4 vCPUs (AMD EPYC).", "r²SCAN+rVV10 single point with independent-particle optics (14 atoms, 48 k-points, 1 k-point for the optics, 37 empty bands): 19 s on 4 vCPUs (AMD EPYC).", "Together these used 11 vCPU-minutes."]}}